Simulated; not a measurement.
{"formula": "C10H13O11Pr", "space_group": "P-1", "property": "relaxed structure and formation energy", "method": {"name": "r²SCAN+rVV10", "program": "our DFT code", "known_error": "On molecular and organic crystals with hydrogen in our tests, none with a Hubbard U, it put 14 formation energies 0.1 eV per atom below their measured enthalpies, and made volumes 5% too small, on average. Its competing phases and elements may have used any of our builds. Put on one zero, their energies agreed within 0.13 meV per atom in nine of ten, but about one magnetic run in fifty ended in another state."}, "notes": ["The hull is built from a list of measured and predicted phases of these elements, in the same method. Most of those were relaxed by a learned potential and then loosely by DFT, which in a few left the potential's cell as it was.", "The formation energy leaves out zero-point energy, which matters with so much hydrogen.", "An organic compound can lie far above the hull and still keep, since its bonds change only over high barriers.", "The groups are judged by their atoms' distances, and leave out bonds to metals.", "A label such as H1 counts that element's sites, in the structure's order.", "The formation energy is relative to double hcp Pr, H₂ molecules, graphite and O₂ molecules.", "Our list of phases has no other structure of this formula, so none was compared.", "Pr is calculated as trivalent, with its 4f electrons held in the core, so their moment and levels are left out. Its PAW file is pslibrary's, regenerated with an added f projector that was set by agreement with VASP.", "Holding 4f in the core leaves false steps in formation energy from one lanthanide to the next. In our tests against measurement, and relative to La₂O₃, the sesquioxides in plain r²SCAN are bound too weakly by 0.4 eV for each Pr, 0.25 for Nd and 0.1 for Sm, and too strongly by up to 0.1 for Tb to Er and 0.2 for Tm. Gd's and Lu's, with 4f in the valence, are 0.15 and 0.2 too weak on that scale. The steps are smaller in alloys. The energy above the hull mostly cancels these steps. A frozen 4f shell overstates the lanthanides' contraction. In our r²SCAN tests against measured cells, insulators' volumes were typically 2% too large with Pr or Nd and 1 to 2% too small with Dy to Tm, against 0.5% too large with Y, La or Lu. Pr's filled 4f level can really lie above the anions' bands, and narrow the gap greatly. Pr₂O₃'s measured optical gap is 3.9 eV (quoted by Boust et al., arXiv:2110.00400), while in our test HSE06 gave 5.3 with Pr's 4f shell frozen.", "The gap in r²SCAN+rVV10 is usually too narrow, unless a real 4f level lies inside it."], "structure": {"cell": {"a": 8.915, "b": 8.886, "c": 9.7, "alpha": 73.31, "beta": 68.99, "gamma": 68.52}, "sites": [["Pr", "2i", 0.2239, 0.0392, 0.0319], ["H", "2i", 0.0424, 0.8833, 0.3457], ["H", "2i", 0.0601, 0.3693, 0.2705], ["H", "2i", 0.0506, 0.4673, 0.8], ["H", "2i", 0.0709, 0.5838, 0.3631], ["H", "2i", 0.0947, 0.0331, 0.7342], ["H", "2i", 0.1102, 0.5864, 0.5077], ["H", "2i", 0.2509, 0.1333, 0.4961], ["H", "2i", 0.2811, 0.5249, 0.0952], ["H", "2i", 0.2762, 0.7121, 0.2732], ["H", "2i", 0.2892, 0.4763, 0.9273], ["H", "2i", 0.2996, 0.5936, 0.7053], ["H", "2i", 0.4535, 0.7528, 0.1969], ["H", "2i", 0.4211, 0.6609, 0.4351], ["C", "2i", 0.1108, 0.7087, 0.9832], ["C", "2i", 0.2769, 0.5756, 0.9794], ["C", "2i", 0.3288, 0.1952, 0.714], ["C", "2i", 0.3476, 0.195, 0.4523], ["C", "2i", 0.3621, 0.1718, 0.2002], ["C", "2i", 0.4038, 0.2348, 0.5504], ["C", "2i", 0.3978, 0.6531, 0.6632], ["C", "2i", 0.4165, 0.2299, 0.2985], ["C", "2i", 0.4588, 0.6886, 0.7603], ["C", "2i", 0.4672, 0.6913, 0.5095], ["O", "2i", -0.0025, 1.0171, 0.7218], ["O", "2i", 0.016, 0.3285, 0.0066], ["O", "2i", 0.0198, 0.523, 0.7076], ["O", "2i", 0.1046, 0.854, 0.9791], ["O", "2i", 0.1183, 0.6398, 0.4032], ["O", "2i", 0.2072, 0.1922, 0.2258], ["O", "2i", 0.2331, 0.1034, 0.7636], ["O", "2i", 0.339, 0.7785, 0.1893], ["O", "2i", 0.3596, 0.2492, 0.8055], ["O", "2i", 0.413, 0.644, 0.9107], ["O", "2i", 0.4693, 0.0958, 0.0971]], "relaxed_in": "r²SCAN+rVV10", "before_relaxation": {"source": "a measured one from the Crystallography Open Database", "space_group": "P-1", "cell": {"a": 8.967, "b": 9.112, "c": 9.761, "alpha": 74.93, "beta": 68.33, "gamma": 69.52}, "sites": [["Pr", "2i", 0.2242, 0.0459, 0.0257], ["H", "2i", 0.0101, 0.9869, 0.352], ["H", "2i", 0.0484, 0.3903, 0.2748], ["H", "2i", 0.0549, 0.4589, 0.7808], ["H", "2i", 0.0638, 0.6141, 0.3599], ["H", "2i", 0.0956, 0.009, 0.7232], ["H", "2i", 0.1216, 0.6046, 0.4864], ["H", "2i", 0.2676, 0.1378, 0.4866], ["H", "2i", 0.276, 0.5293, 0.0748], ["H", "2i", 0.2794, 0.7381, 0.2609], ["H", "2i", 0.2826, 0.5095, 0.9175], ["H", "2i", 0.3246, 0.6, 0.6952], ["H", "2i", 0.4276, 0.7894, 0.1798], ["H", "2i", 0.4354, 0.6685, 0.4438], ["C", "2i", 0.1136, 0.716, 0.986], ["C", "2i", 0.2755, 0.5848, 0.9755], ["C", "2i", 0.3321, 0.1859, 0.7115], ["C", "2i", 0.35, 0.1901, 0.4497], ["C", "2i", 0.3643, 0.1732, 0.1946], ["C", "2i", 0.403, 0.2291, 0.5497], ["C", "2i", 0.4068, 0.6525, 0.6594], ["C", "2i", 0.4164, 0.2271, 0.2983], ["C", "2i", 0.4619, 0.6896, 0.7592], ["C", "2i", 0.474, 0.6935, 0.5087], ["O", "2i", 0.0113, 0.9825, 0.7302], ["O", "2i", 0.0133, 0.3163, 0.0062], ["O", "2i", 0.0329, 0.5255, 0.7078], ["O", "2i", 0.1117, 0.8533, 0.9898], ["O", "2i", 0.1271, 0.6352, 0.3938], ["O", "2i", 0.2118, 0.1981, 0.2155], ["O", "2i", 0.238, 0.096, 0.7592], ["O", "2i", 0.3202, 0.814, 0.2014], ["O", "2i", 0.3627, 0.2388, 0.8028], ["O", "2i", 0.4168, 0.6446, 0.908], ["O", "2i", 0.473, 0.0966, 0.0937]]}}, "values": {"formation_energy_eV_per_atom": -0.959, "energy_above_hull_meV_per_atom": 122, "band_gap_eV": 3.48, "gap_is_direct": false, "least_direct_gap_eV": 3.49, "density_g_per_cm3": 2.28, "volume_Å3_per_atom": 9.38, "magnetic_order_without_4f_moments": "none", "covalent_groups_of_non_metals_per_formula_unit": {"H2O": 4, "C10H5O7": 1}, "dimensions_of_bonding": 2, "is_polar": false, "nearest_neighbours_Å": {"H–O": 0.97, "H–C": 1.08, "C–O": 1.25, "C–C": 1.38, "Pr–O": 2.47}, "neighbours": {"Pr": "10 O at 2.47 to 2.76 Å", "H1, H4 and H6": "1 O at 0.97 to 0.98 Å, facing 1 O at 1.82 to 1.99 Å (O–H···O 152 to 179°)", "H2, H5, H9 and H12": "1 O at 0.98 to 0.99 Å, facing 1 O at 1.65 to 1.71 Å (O–H···O 163 to 176°)", "H3": "1 O at 0.97 Å, facing 1 O at 2.01 Å (O–H···O 153°)", "H7, H8, H10, H11 and H13": "1 C at 1.08 to 1.09 Å", "C1, C3 and C5": "2 O at 1.25 to 1.27 Å (120 to 122° apart) and 1 C at 1.48 to 1.52 Å", "C2": "2 H at 1.09 Å (108° apart), 1 O at 1.42 Å and 1 C at 1.52 Å (O–C–C 111°)", "C4, C7 and C10": "1 H at 1.08 Å and 2 C at 1.38 to 1.40 Å (C–C–C 119 to 122°)", "C6 and C8": "3 C at 1.38 to 1.49 Å", "C9": "1 O at 1.35 Å and 2 C at 1.40 and 1.41 Å", "O1 and O8": "2 H at 0.97 to 0.99 Å (103 to 110° apart) and 1 Pr at 2.47 to 2.55 Å", "O2, O6, O7 and O9": "1 C at 1.25 to 1.27 Å and 1 Pr at 2.48 to 2.68 Å", "O3 and O5": "2 H at 0.97 to 0.99 Å (105 to 107° apart)", "O4 and O11": "1 C at 1.26 Å and 2 Pr at 2.50 to 2.76 Å", "O10": "2 C at 1.35 and 1.42 Å (119° apart)"}, "shortest_distances_of_other_pairs_Å": {"Pr–C": 2.96}, "lowest_mixture_of_other_formulas": [{"formula": "H2O", "space_group": "R-3", "share_of_atoms": 0.557, "formation_energy_eV_per_atom": -1.067, "structure_is_from": "the Materials Project"}, {"formula": "C", "share_of_atoms": 0.243}, {"formula": "Pr2(CO3)3", "space_group": "I2_13", "share_of_atoms": 0.2, "formation_energy_eV_per_atom": -2.436, "structure_is_by_analogy": true}], "energy_above_that_mixture_meV_per_atom": 122}, "measured": ["Measured at 150 K: a = 8.967 Å, b = 9.112 Å, c = 9.761 Å, α = 74.93°, β = 68.33° and γ = 69.52° (Zhao et al., Dalton transactions, 2013; COD 7021976). The relaxed volume is 4.3% smaller. In the measured cell, the relaxed fractional coordinates put the farthest atom 0.90 Å from its measured place."], "notes_on_the_results": {"notes": ["DFT reaches this structure both by itself and after a learned potential has taken the relaxation's first steps. No distortion of lower symmetry was looked for, except any that an order of spins or orbitals brings, so the crystal may be unstable against one.", "Through its 10 O, Pr shares edges with 2 Pr. That count leaves out C.", "The strongest bonds, judged by their lengths, form layers and separate H₂O groups, and the shortest contact between those is H–O at 1.69 Å. Between atoms other than H it is O–O at 2.66 Å.", "No moments survive from a start with parallel spins.", "The band gap is indirect, from Γ to the zone-boundary point k = (0, 0.5, 0). The least direct gap lies at the zone-boundary point k = (0, 0.5, 0). Here k is in the reciprocal axes of the conventional cell."]}, "run_times": {"relaxation_and_ground_state": ["The learned potential PET-OMat, first guess at the structure, which DFT may not use (70 atoms): 35 s on 4 vCPUs (AMD EPYC).", "Our DFT code, r²SCAN+rVV10 single point, 2 runs (70 atoms, 18 k-points, spin-polarised): 19 to 22 s each on 16 vCPUs (AMD EPYC).", "Our DFT code, r²SCAN+rVV10 relaxation, 5 runs (70 atoms): from 16 s (18 k-points, 2 steps) to 61 s (18 k-points, 16 steps) on 16 vCPUs (AMD EPYC), summing to 3.0 min.", "Our DFT code, r²SCAN+rVV10 single point with band energies, 2 runs (70 atoms, 18 k-points): 15 s (bands at 14 k-points) and 31 s (bands at 69 k-points) on 16 vCPUs (AMD EPYC).", "Together these used 74 vCPU-minutes."]}}